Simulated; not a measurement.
{"formula": "PrFe4Sb12", "space_group": "Im-3", "property": "Bader charges", "method": {"name": "r²SCAN, with Bader's analysis of the density", "program": "our DFT code", "known_error": "In our tests on ten compounds of lanthanides with 4f in the core, our DFT code's charge on the lanthanide was 0.03 to 0.08 e higher than VASP's, and no other element's differed by more."}, "notes": ["A Bader charge is not an oxidation state: in a salt it's usually smaller, and in an alloy it also counts how the atoms share the space.", "Our own script averages the atoms' charges, and gives any maximum of the density on a bond between two like atoms of a non-metal or metalloid to those atoms.", "Electrons between the atoms, as in an electride, count as an atom's unless the density has a maximum there.", "The values leave out spin–orbit coupling.", "The remaining notes are on the crystal's structure and ground state.", "Pr is calculated as trivalent, with its 4f electrons held in the core, so their moment and levels are left out. Its PAW file is pslibrary's, regenerated with an added f projector that was set by agreement with VASP.", "r²SCAN puts the magnetic metals Cr, Fe and Co too low in energy beside many of their compounds, so one that has been made can seem unstable, most of all where that element is among its competing phases.", "The ground state's values with spin–orbit coupling are our DFT code's without it, plus the changes that VASP finds in r²SCAN, since our DFT code can't add it with our PAW files that hold 4f electrons in the core.", "r²SCAN can give a metal moments that are too large, or that the real one lacks, and can choose the wrong order."], "values": {"mean_charges_e": {"Pr": 1.51, "Fe": -0.04, "Sb": -0.11}, "mean_basin_volumes_Å3": {"Pr": 21.8, "Fe": 13.4, "Sb": 25.9}}, "structure": {"cell": {"a": 9.18}, "sites": [["Pr", "2a", 0, 0, 0], ["Fe", "8c", 0.25, 0.25, 0.25], ["Sb", "24g", 0, 0.1608, 0.3358]], "relaxed_in": "r²SCAN", "starting_structure": "a calculated one from the Materials Project"}, "ground_state": {"method": "r²SCAN", "program": "our DFT code", "energy_above_hull_meV_per_atom": 60, "magnetic_order_without_4f_moments": "antiferromagnetic"}, "run_times": {"this_property": ["Our DFT code, r²SCAN single point with Bader charges (34 atoms, 128 k-points, spin-polarised): 96 s on 16 vCPUs (AMD EPYC)."]}}